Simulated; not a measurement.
{"formula": "Cs2AuH5", "space_group": "I4mm", "property": "phonon spectrum", "method": {"name": "harmonic phonons by finite displacements in r²SCAN", "program": "The DFT code for the forces and phonopy 4.13 for the interpolation, with our own scripts for the force constants and sums", "known_error": "In our tests of r²SCAN on insulators without moments, the highest optical frequency at Γ, without any longitudinal shift, was typically 1.3% from the measured one (91 crystals) and the entropy at 298 K 1.2% (62), with nine in ten within about 6 and 4%, but one soft polar mode was 30% too low."}, "notes": ["The force constants are from frozen waves at 10 distinct wavevectors, on a superlattice that is at least 17 Å across.", "The LO–TO splitting is from Born charges and ε∞ found by perturbation theory with r²SCAN.", "The sums over the modes are given whether or not the crystal survives to each temperature, and leave out anharmonicity and thermal expansion.", "An instability between the calculated wavevectors could be missed, as could a weak one to a uniform strain.", "The Debye temperature is that of a Debye spectrum with the same mean frequency, and can lie far from the usual one, which rests on the sound waves.", "The dispersion's lines are in the reciprocal axes of the conventional cell, and run from Γ up to the wave that doubles the primitive cell. A point with * is interpolated, which is least sure for the lowest branches, and can make a real mode imaginary. At ζ = 0 the longitudinal modes have their shift for that direction.", "Wavevectors q are in the reciprocal axes of the conventional cell.", "The values leave out spin–orbit coupling.", "The remaining notes are on the crystal's structure and ground state.", "The gap in r²SCAN is typically 20 to 30% too narrow, by our tests."], "structure": {"cell": {"a": 6.28, "c": 9.416}, "sites": [["Cs", "4b", 0, 0.5, 0], ["Au", "2a", 0, 0, 0.2383], ["H", "2a", 0, 0, 0.0325], ["H", "8c", 0.1836, 0.1836, 0.2534]], "relaxed_in": "r²SCAN", "starting_structure": "a calculated one from the Alexandria database"}, "values": {"has_imaginary_modes": false, "highest_frequency_cm-1": 2076, "optical_frequencies_at_gamma_cm-1": [49, 49, 54, 68, 68, 70, 297, 360, 360, 642, 642, 649, 719, 793, 833, 833, 984, 1759, 1759, 2053, 2075], "frequencies_at_zone_boundary_cm-1": {"q = (1/2, 0, 1/2)": [23, 27, 46, 48, 52, 60, 63, 65, 70, 298, 361, 377, 645, 650, 679, 731, 795, 834, 834, 1000, 1751, 1782, 2053, 2076], "q = (1/2, 1/2, 0)": [33, 33, 38, 42, 49, 60, 63, 65, 75, 297, 377, 378, 651, 676, 685, 724, 795, 833, 835, 987, 1758, 1778, 2054, 2076], "q = (0, 0, 1)": [38, 38, 40, 40, 45, 62, 63, 63, 69, 300, 358, 358, 648, 649, 649, 743, 795, 834, 834, 1028, 1757, 1757, 2052, 2076]}, "dispersion_cm-1": {"(ζ, 0, 0)": {"ζ = 0": [0, 0, 0, 49, 53, 54, 68, 70, 83, 297, 360, 368, 642, 649, 675, 719, 793, 833, 835, 984, 1759, 1798, 2053, 2075], "ζ = 1/4*": [16, 16, 25, 49, 51, 56, 67, 69, 81, 297, 360, 374, 644, 649, 683, 721, 794, 834, 835, 985, 1758, 1795, 2051, 2075], "ζ = 1/2": [27, 32, 43, 46, 46, 57, 65, 66, 74, 298, 361, 377, 645, 650, 685, 727, 795, 834, 835, 995, 1751, 1787, 2053, 2076], "ζ = 3/4*": [35, 41, 42, 43, 47, 59, 63, 65, 68, 299, 360, 367, 646, 651, 665, 738, 795, 834, 835, 1016, 1753, 1770, 2052, 2076], "ζ = 1": [38, 38, 40, 40, 45, 62, 63, 63, 69, 300, 358, 358, 648, 649, 649, 743, 795, 834, 834, 1028, 1757, 1757, 2052, 2076]}, "(ζ, ζ, 0)": {"ζ = 0": [0, 0, 0, 49, 53, 54, 68, 70, 83, 297, 360, 368, 642, 649, 675, 719, 793, 833, 835, 984, 1759, 1798, 2053, 2075], "ζ = 1/8*": [10, 11, 19, 47, 53, 55, 67, 69, 82, 297, 363, 369, 647, 649, 676, 720, 793, 833, 835, 985, 1759, 1795, 2053, 2075], "ζ = 1/4": [19, 21, 37, 43, 52, 55, 65, 68, 80, 297, 370, 373, 650, 659, 680, 721, 794, 833, 835, 985, 1759, 1789, 2053, 2076], "ζ = 3/8*": [27, 31, 38, 47, 51, 51, 65, 66, 77, 297, 375, 376, 651, 671, 684, 723, 795, 833, 835, 986, 1758, 1781, 2053, 2076], "ζ = 1/2": [33, 33, 38, 42, 49, 60, 63, 65, 75, 297, 377, 378, 651, 676, 685, 724, 795, 833, 835, 987, 1758, 1778, 2054, 2076]}, "(0, 0, ζ)": {"ζ = 0": [0, 0, 0, 49, 49, 54, 68, 68, 84, 297, 360, 360, 642, 642, 649, 755, 793, 833, 833, 1057, 1759, 1759, 2053, 2075], "ζ = 1/4*": [10, 10, 18, 49, 49, 53, 67, 67, 83, 298, 360, 360, 643, 643, 649, 753, 794, 834, 834, 1054, 1759, 1759, 2053, 2075], "ζ = 1/2": [20, 20, 36, 48, 48, 50, 66, 66, 80, 299, 359, 359, 645, 645, 648, 749, 794, 834, 834, 1045, 1758, 1758, 2052, 2075], "ζ = 3/4*": [30, 30, 45, 45, 46, 52, 64, 64, 75, 300, 358, 358, 648, 648, 648, 745, 795, 834, 834, 1033, 1757, 1757, 2052, 2075], "ζ = 1": [38, 38, 40, 40, 45, 62, 63, 63, 69, 300, 358, 358, 648, 649, 649, 743, 795, 834, 834, 1028, 1757, 1757, 2052, 2076]}}, "density_of_states": {"bin_width_cm-1": 200, "percent_of_modes": [38, 12, 0, 21, 11, 2, 0, 0, 8, 0, 8]}, "mean_frequency_cm-1": 639, "mean_frequency_by_element_cm-1": {"Cs": 51, "Au": 70, "H": 987}, "debye_temperature_of_the_mean_frequency_K": 1225, "widest_gap_cm-1": 693, "branch_groups": [{"branches": 9, "range_cm-1": [0, 84], "kinetic_energy_percent": {"Cs": 67, "Au": 33}}, {"branches": 1, "range_cm-1": [297, 300], "kinetic_energy_percent": {"H": 100}}, {"branches": 2, "range_cm-1": [358, 378], "kinetic_energy_percent": {"H": 100}}, {"branches": 3, "range_cm-1": [642, 687], "kinetic_energy_percent": {"H": 100}}, {"branches": 1, "range_cm-1": [719, 755], "kinetic_energy_percent": {"H": 98}}, {"branches": 1, "range_cm-1": [793, 795], "kinetic_energy_percent": {"H": 100}}, {"branches": 2, "range_cm-1": [833, 835], "kinetic_energy_percent": {"H": 99}}, {"branches": 1, "range_cm-1": [984, 1057], "kinetic_energy_percent": {"H": 100}}, {"branches": 2, "range_cm-1": [1750, 1798], "kinetic_energy_percent": {"H": 99}}, {"branches": 1, "range_cm-1": [2051, 2054], "kinetic_energy_percent": {"H": 100}}, {"branches": 1, "range_cm-1": [2075, 2076], "kinetic_energy_percent": {"H": 100}}], "zero_point_energy_meV_per_atom": 118.7, "vibrational_free_energy_meV_per_atom": {"50 K": 117, "100 K": 112, "200 K": 94, "298 K": 70, "600 K": -32, "1000 K": -214}, "vibrational_entropy_J_per_K_mol_atoms": {"50 K": 7.3, "100 K": 13.4, "200 K": 20.8, "298 K": 26.2, "600 K": 38.2, "1000 K": 48.9}, "isochoric_heat_capacity_J_per_K_mol_atoms": {"50 K": 7.8, "100 K": 9.5, "200 K": 12.3, "298 K": 14.8, "600 K": 19.5, "1000 K": 22.2}, "isochoric_specific_heat_at_298_K_J_per_g_K": 0.253, "mean_on_site_force_constant_N_per_m": {"Cs": 23, "Au": 359, "H": 79}, "rms_displacement_along_one_axis_at_298_K_Å": {"Cs": 0.188, "Au": 0.168, "H": 0.235}, "rms_displacement_along_one_axis_at_0_K_Å": {"Cs": 0.054, "Au": 0.045, "H": 0.16}, "rms_displacement_by_axis_at_298_K_Å": {"Cs": {"c": 0.188, "perpendicular to c": 0.188}, "Au": {"c": 0.164, "perpendicular to c": 0.169}, "H": {"c": 0.247, "perpendicular to c": 0.229}}}, "ground_state": {"method": "r²SCAN", "program": "dft", "energy_above_hull_meV_per_atom": 8, "magnetic_order": "none"}, "notes_on_the_results": {"notes": ["The optical frequencies at Γ are without the shift of the longitudinal modes, which takes none above the highest.", "The zone's boundary is listed only where a wave doubles the cell. The softest mode there has 50% of its kinetic energy on Cs and 49% on Au. H moves furthest."]}, "run_times": {"this_property": ["r²SCAN single point, 11 runs (8 atoms, 128 k-points): 10 to 17 s each on 4 vCPUs (Intel Xeon), summing to 2.9 min.", "r²SCAN single point, 72 runs: from 12 s (16 atoms, 64 k-points) to 97 s (32 atoms, 32 k-points) on 16 vCPUs (Intel Xeon), summing to 30 min.", "r²SCAN DFPT permittivity and Born charges with their ground state (8 atoms, 75 k-points, further k-points of its own for the field's response): 25 s on 4 vCPUs (Intel Xeon).", "phonopy, phonon spectrum and thermal properties from given force constants (8 atoms): 3 s on 4 vCPUs (Intel Xeon).", "phonopy, phonon density of states from given force constants (8 atoms): 2 s on 4 vCPUs (Intel Xeon).", "phonopy, phonon dispersion from given force constants (8 atoms): 1 s on 4 vCPUs (Intel Xeon).", "Together these used 8.1 vCPU-hours."]}}